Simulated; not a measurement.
{"formula": "CsErSiS4", "space_group": "P2_12_12_1", "property": "effective masses", "method": {"name": "r²SCAN+rVV10 without spin–orbit coupling or phonons, as the bare bands' conductivity masses, averaged over each edge's carriers at 300 K", "program": "Our DFT code and BoltzTraP2 26.3.1", "known_error": "We have no test with 4f electrons in the core, and in our tests against HSE06 with spin–orbit coupling, r²SCAN's mean masses were 8% off for the electrons of 12 semiconductors and 13% off for the holes of nine, which were mostly too light."}, "notes": ["A carrier's mass is the harmonic mean over directions.", "The distance to the next band is the least at one k-point, among the states within 0.1 eV of the edge.", "Real 4f levels, which are left out, can lie within the gap, and then take the place of a band edge.", "Values are capped at 50 mₑ. A heavier mass is only rough, and the interpolation's noise can make it far too light.", "Coordinates of k are in the reciprocal axes of the conventional cell.", "The remaining notes are on the crystal's structure and ground state.", "Er is calculated as trivalent, with its 4f electrons held in the core, so their moment and levels are left out. Its PAW file is pslibrary's, regenerated with an added f projector that was set by agreement with VASP.", "The gap in r²SCAN+rVV10 is usually too narrow, but the 4f levels that are left out, above all Pr's and Tb's, can really lie inside a wide gap, and make the real one narrower still."], "values": {"electron_mass_mₑ": 1.5, "electron_masses_by_direction_mₑ": {"along b": 0.81, "along a": 1.3, "along c": "over 50"}, "electron_density_of_states_mass_mₑ": 2.8, "effective_density_of_conduction_states_at_300_K_per_cm3": 1.2e+20, "conduction_bottom_at": "zone-boundary point k = (0.5, 0, 0.5)", "distance_to_the_next_conduction_band_eV": 0.0, "hole_mass_mₑ": 2.3, "hole_masses_by_direction_mₑ": {"along b": 1.0, "along a": 2.8, "along c": "over 50"}, "hole_density_of_states_mass_mₑ": 5.1, "effective_density_of_valence_states_at_300_K_per_cm3": 2.9e+20, "valence_top_at": "near k = (0.33, 0, 0)", "distance_to_the_next_valence_band_eV": 0.0}, "structure": {"cell": {"a": 6.267, "b": 6.633, "c": 17.537}, "sites": [["Cs", "4a", 0.001, 0.0102, 0.0309], ["Er", "4a", 0.2078, 0.5186, 0.7281], ["Si", "4a", 0.2098, 0.0205, 0.3324], ["S", "4a", 0.0571, 0.5155, 0.0955], ["S", "4a", 0.0641, 0.7465, 0.8528], ["S", "4a", 0.1021, 0.2459, 0.8437], ["S", "4a", 0.1055, 0.0769, 0.2196]], "relaxed_in": "r²SCAN+rVV10", "starting_structure": "a measured one from the Crystallography Open Database"}, "ground_state": {"method": "r²SCAN+rVV10", "program": "our DFT code", "energy_above_hull_meV_per_atom": 0, "magnetic_order_without_4f_moments": "none"}, "notes_on_the_results": {"notes": ["Electrons, whose edge lies at the zone-boundary point k = (0.5, 0, 0.5): 0.81 mₑ along b, 1.27 along a and 240 along c, with a harmonic mean of 1.48. Their density-of-states mass, with all bands and valleys, is 2.83 mₑ. Two bands meet at the edge.", "Holes, whose edge lies at a point near k = (0.33, 0, 0): 1.04 mₑ along b, 2.76 along a and 210 along c, with a harmonic mean of 2.25. Their density-of-states mass, with all bands and valleys, is 5.06 mₑ. At the edge's own wavevector, the next band lies 0.01 eV lower. Among the states within 0.1 eV of the edge, that vertical distance falls to zero."]}, "run_times": {"this_property": ["Our DFT code, r²SCAN+rVV10 single point with band energies, 6 runs (28 atoms, 18 k-points): from 26 s (bands at 24 k-points) to 2.1 min (bands at 320 k-points) on 16 vCPUs (AMD EPYC), summing to 7.7 min.", "Our DFT code, r²SCAN+rVV10 single point with band energies (28 atoms, 18 k-points, bands at 1 k-point): 40 s on 4 vCPUs (AMD EPYC).", "BoltzTraP2, band interpolation and Boltzmann transport (28 atoms, 12 bands, 366 irreducible k-points): 10 s on 4 vCPUs (AMD EPYC).", "Together these used 2.1 vCPU-hours."]}}